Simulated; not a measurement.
{"material": "amorphous Bi₆₃Te₃₇ oxide", "family": "optical oxide films and glasses", "design": {"base": "Te", "second": "Bi", "second_percent": 63, "third": null, "third_percent": 0, "fourth": null, "fourth_percent": 0}, "nominal_atomic_percent": {"Bi": 23.46, "O": 62.76, "Te": 13.78}, "method": "One cell of this glass, which learned potentials quenched from the melt and DFT then relaxed. One cell's values scatter about the glass's. Springs kept the hot anions from pairing. So fast a quench leaves more disorder than a real glass has, and the composition may really crystallise or unmix. VASP then calculated the cells in r²SCAN+rVV10 at one k-point, without spin. A cell counts as relaxed if no force is over 0.15 eV/Å. A learned potential proposes how the ions follow a strain or a field, and directions in which it slides are pinned. That can leave one cell's modulus a fifth too high. The moduli are Voigt's averages, an upper bound. Neighbours are counted within 1.32 times the cation's usual distance to its three nearest anions, and their means are over the cations. The mean bond length averages each kind of bond's median. The formation energy is from the elements' crystals and molecules, whose runs had their own cutoff and k-meshes, with no correction. The electrons' responses are plain r²SCAN's. ε∞ and the Born charges are from our DFT code, by perturbation theory on a 3×3×3 mesh, and the ions' part of κ from its r²SCAN+rVV10 forces at one k-point. For the charges and the ions' part, our DFT code first relaxed each cell's atoms and volume again, in r²SCAN+rVV10. ε∞, the other values and any relaxed structure shown are of the cells as VASP had relaxed them. The spectrum is VASP's, of independent electrons on a 2×2×2 mesh, with the empty bands raised by HSE06's shift. Tauc's line is fitted where α is 30,000 to 200,000 per cm, and no gap is given where it ends well below the cells' lowest transitions. The index is at 633 nm, from our DFT code's ε∞, with that spectrum's dispersion.", "check_against_measurements": {"summary": "Against measurements on dense films and bulk glasses of oxides and oxynitrides, this method's mean error, and its root-mean-square error in a change, were: density 1% low and 5% (45 cases); Young's modulus 18% low and 21% (29 cases); index 1% high and 3% (34 cases); dielectric constant κ 3% low and 37% (76 cases); Tauc gap 13% low and 23% (31 cases, and 1 with no value). Over amorphous materials of all sorts, they were 1% high and 2% for 50 bond lengths, and 1% high and 13% for 53 coordination numbers. No formation energy or thermal conductivity was compared. Those cases had ε∞, the Born charges and the forces from VASP, so the index and κ with our DFT code's haven't been compared with measurements.", "properties": {"density": {"bar": "met", "least_change_taken_as_resolved": "12%"}, "Young's modulus": {"bar": "missed, with an error in a change of 21% (23% among films), against a bar of 11% and 64% for predicting no change", "least_change_taken_as_resolved": "26%"}, "refractive index": {"bar": "missed, with an error in a change of 4.1% among films, against a bar of 3.5% and 19% for predicting no change", "least_change_taken_as_resolved": "7%"}, "dielectric constant κ": {"bar": "missed, with an error in a change of 37% (45% among films), against a bar of 15% and 90% for predicting no change", "least_change_taken_as_resolved": "57%"}, "Tauc gap": {"bar": "missed, with an error in a change of 23%, against a bar of 9% and 39% for predicting no change", "least_change_taken_as_resolved": "26%"}, "mean bond length": {"bar": "missed, with an error in a change of 2.7% among films, against a bar of 2% and 22% for predicting no change", "least_change_taken_as_resolved": "4%"}, "mean coordination number": {"bar": "missed, with an error in a change of 13% (15% among films), against a bar of 10% and 69% for predicting no change", "least_change_taken_as_resolved": "17%"}}}, "atoms_in_the_cell": {"Bi": 24, "O": 64, "Te": 14}, "density_g_per_cm3": 7.28, "youngs_modulus_gpa": null, "mean_coordination": 4.789, "mean_bond_length_angstrom": 2.195, "formation_energy_ev_per_atom": -1.252, "static_dielectric_constant": 25.06, "refractive_index": 2.265, "tauc_gap_ev": 3.51, "bulk_modulus_gpa": null, "shear_modulus_gpa": null, "electronic_dielectric_constant": 4.801, "hse06_gap_between_levels_at_gamma_ev": 3.689, "failures": [], "structure_from_the_learned_potential": {"cubic_cell_side_angstrom": 12.183, "positions_angstrom": {"Bi": [[1.584, 5.875, 1.937], [12.012, 8.249, 4.821], [3.691, 5.357, 11.439], [11.689, 10.494, 9.936], [8.391, 2.575, 4.537], [11.692, 11.583, 6.438], [1.984, 3.742, 8.168], [8.884, 5.464, 10.61], [5.279, 2.521, 9.415], [6.203, 11.527, 10.228], [1.094, 2.191, 1.924], [2.677, 11.024, 4.231], [10.02, 4.744, 1.881], [11.936, 2.729, 5.291], [6.709, 11.874, 3.789], [2.682, 12.055, 7.727], [10.529, 2.614, 8.54], [5.518, 7.5, 9.2], [11.263, 6.024, 7.678], [0.065, 4.238, 11.281], [2.03, 8.259, 7.685], [8.785, 8.835, 7.215], [4.477, 11.999, 0.93], [4.634, 3.979, 2.899]], "O": [[6.292, 6.757, 11.388], [6.951, 8.685, 6.213], [2.578, 0.938, 0.666], [11.312, 1.217, 1.881], [2.545, 9.18, 2.878], [3.465, 7.133, 1.189], [8.507, 8.231, 1.216], [8.222, 5.504, 0.639], [5.154, 2.329, 1.35], [7.579, 10.63, 8.564], [0.279, 11.664, 11.565], [9.19, 10.837, 6.532], [2.853, 4.132, 1.777], [10.79, 1.512, 6.754], [0.652, 2.169, 11.955], [9.733, 7.396, 11.003], [4.03, 0.338, 5.874], [3.848, 2.217, 7.887], [2.818, 10.105, 6.824], [10.109, 4.11, 11.876], [3.661, 5.966, 3.778], [8.377, 6.352, 7.996], [3.659, 6.936, 9.975], [4.163, 11.936, 2.969], [8.613, 0.616, 4.026], [5.736, 5.362, 8.452], [9.722, 8.224, 5.305], [12.159, 8.648, 6.952], [4.691, 9.65, 1.023], [4.775, 0.978, 10.725], [11.044, 6.555, 1.139], [0.622, 11.567, 8.58], [0.409, 2.709, 9.171], [5.671, 5.041, 1.266], [8.727, 6.379, 3.366], [2.94, 11.084, 11.41], [11.402, 0.563, 4.526], [3.687, 3.113, 5.091], [11.166, 4.042, 6.937], [10.374, 0.305, 9.741], [1.444, 9.198, 9.938], [4.532, 7.879, 7.179], [10.328, 3.341, 4.099], [3.066, 3.833, 9.977], [5.942, 1.647, 4.206], [7.887, 3.521, 8.066], [6.195, 0.631, 8.533], [2.089, 7.5, 5.535], [0.154, 10.27, 4.563], [4.34, 9.511, 9.743], [4.781, 9.682, 4.771], [6.688, 11.825, 6.058], [9.604, 10.72, 11.688], [10.482, 8.68, 2.81], [0.078, 4.196, 1.457], [1.679, 5.796, 11.953], [1.196, 11.962, 2.713], [1.369, 0.489, 6.222], [10.726, 5.091, 9.477], [1.104, 5.816, 8.183], [1.137, 5.017, 4.629], [7.793, 0.702, 10.856], [7.797, 3.186, 2.522], [7.103, 0.474, 1.554]], "Te": [[9.573, 0.368, 11.482], [7.011, 2.273, 1.022], [3.0, 9.18, 11.051], [10.284, 8.196, 0.514], [6.737, 6.6, 1.019], [7.207, 5.064, 7.271], [11.496, 11.782, 2.903], [8.776, 8.221, 3.512], [4.196, 8.421, 2.387], [7.96, 12.117, 7.402], [5.222, 9.605, 6.57], [1.731, 0.665, 11.147], [4.937, 1.981, 5.935], [2.707, 5.696, 5.385]]}}, "structure_relaxed_by_dft": {"cubic_cell_side_angstrom": 12.13, "positions_angstrom": {"Bi": [[1.579, 5.899, 1.964], [12.024, 8.078, 4.823], [3.645, 5.263, 11.409], [11.648, 10.503, 9.966], [8.036, 3.075, 4.637], [11.689, 11.366, 6.437], [1.769, 3.661, 8.142], [8.835, 5.441, 10.52], [5.148, 2.551, 9.354], [6.371, 11.586, 9.878], [1.195, 2.271, 2.016], [2.712, 10.849, 4.29], [9.969, 4.618, 1.871], [11.76, 2.524, 5.236], [6.447, 11.902, 3.703], [2.672, 11.957, 7.713], [10.395, 2.525, 8.533], [5.496, 7.518, 9.276], [11.189, 5.916, 7.53], [0.048, 4.245, 11.224], [2.055, 8.135, 7.733], [8.852, 8.978, 7.272], [4.519, 11.956, 0.771], [4.615, 3.929, 2.895]], "O": [[6.32, 6.677, 11.334], [6.967, 8.561, 6.385], [2.623, 0.96, 0.7], [11.341, 1.234, 2.028], [2.577, 9.07, 2.813], [3.626, 6.974, 1.248], [8.412, 8.097, 1.239], [8.238, 5.445, 0.615], [5.083, 2.239, 1.382], [7.722, 10.775, 8.245], [0.271, 11.682, 11.613], [9.147, 10.801, 6.054], [2.838, 4.127, 1.746], [10.799, 1.327, 6.819], [0.691, 2.21, 12.008], [9.661, 7.365, 10.966], [3.955, 0.355, 5.825], [3.703, 2.26, 7.776], [2.727, 10.024, 6.775], [10.052, 3.992, 11.79], [3.676, 5.912, 3.817], [8.454, 6.551, 8.004], [3.646, 6.826, 9.933], [4.34, 11.647, 2.919], [8.241, 1.002, 4.902], [5.97, 5.375, 8.441], [9.691, 8.054, 5.363], [12.077, 8.454, 6.978], [4.624, 9.522, 0.835], [4.767, 0.965, 10.667], [10.968, 6.479, 1.119], [0.618, 11.606, 8.59], [0.251, 2.692, 9.36], [5.743, 4.821, 1.165], [8.691, 6.22, 3.447], [2.877, 11.041, 11.437], [11.169, 0.334, 4.526], [3.504, 3.103, 4.998], [11.393, 3.839, 6.993], [10.411, 0.454, 9.777], [1.416, 9.223, 9.922], [4.529, 7.812, 7.201], [10.083, 3.382, 4.29], [2.896, 3.763, 9.956], [5.693, 1.721, 4.124], [8.084, 3.873, 7.136], [6.114, 0.871, 8.335], [2.1, 7.408, 5.563], [0.298, 10.111, 4.551], [4.27, 9.451, 9.805], [4.856, 9.586, 4.818], [6.502, 11.522, 5.933], [9.513, 10.769, 11.582], [10.388, 8.544, 2.862], [0.104, 4.192, 1.554], [1.673, 5.851, 11.933], [1.31, 11.967, 2.85], [1.341, 0.401, 6.153], [10.703, 5.088, 9.409], [1.097, 5.798, 8.121], [1.151, 4.971, 4.599], [7.833, 0.86, 10.679], [7.835, 3.084, 2.397], [7.141, 0.557, 1.439]], "Te": [[9.526, 0.472, 11.473], [6.918, 2.348, 0.911], [2.932, 9.155, 11.104], [10.179, 8.11, 0.553], [6.714, 6.462, 1.017], [7.211, 5.528, 7.027], [11.583, 11.669, 2.867], [8.728, 8.07, 3.634], [4.258, 8.4, 2.323], [8.043, 0.07, 6.791], [5.275, 9.533, 6.617], [1.704, 0.737, 11.164], [4.766, 2.033, 5.907], [2.71, 5.598, 5.4]]}}, "notes_on_the_results": {"why_null": "Values of youngs_modulus_gpa, bulk_modulus_gpa and shear_modulus_gpa that aren't known to be sound are left out."}, "run_times": ["r²SCAN response to a field in our DFT code, 8 runs (102 atoms): 41 to 49 s each on one H100.", "r²SCAN+rVV10 relaxation in our DFT code, 4 runs (102 atoms): 76 to 684 s each on 8 vCPUs (AMD EPYC, Intel Xeon).", "r²SCAN+rVV10 force constants in our DFT code, along moves proposed by the learned potential PET-MAD-S 1.6, 4 runs (102 atoms): 155 to 331 s each on 8 vCPUs (AMD EPYC, Intel Xeon)."]}